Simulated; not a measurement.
{"formula": "Fe2PuCl8", "space_group": "C2/m", "property": "electric field gradients and quadrupole couplings", "method": {"name": "r²SCAN+U+rVV10 (U = 2.5 eV on Fe)", "program": "dft", "known_error": "In our tests on 74 crystals, none a known magnet or with a U, 83 quadrupole couplings lay typically 10% from the measured ones, but small ones can be far off, and in four salts with nearly degenerate d orbitals Fe's Mössbauer splittings were mostly 1.6 to 3 times too large."}, "notes": ["The gradients are for atoms at rest. Vzz is the tensor's principal value of largest size. A coupling is the size of eQVzz/h, for the isotope's tabulated quadrupole moment Q (Stone, IAEA, INDC(NDS)-0833, 2021). A site's number counts its element's sites in the structure's order.", "Spin–orbit coupling is left out, which can move the gradients at and beside Pu. In our tests it moved some heavy elements' by next to nothing, and Bi's in Bi₂Se₃ by over half.", "The gradients are those of the magnetic state, whose order, uneven filling of the orbitals or slight distortion can give a site a gradient or an asymmetry that the structure's symmetry forbids. Where it makes a site's atoms differ, the largest is given. An NQR line leaves out the hyperfine field of that order, which would split it.", "The remaining notes are on the crystal's structure and ground state.", "A partly filled 5f shell has several states in r²SCAN, and a calculation can end in one that is up to 0.1 eV per atom above the lowest, with another gap and another ranking of the magnetic orders.", "r²SCAN puts the filled 5f levels of plutonium too high and the empty ones too low, so the real gap may be much wider than r²SCAN's, as it was by 1.5 to 2 eV in our tests of three dioxides.", "r²SCAN+U+rVV10 can choose the wrong magnetic order, or give one to a crystal that really has none."], "caution": "The crystal's structure or ground state is in some doubt; see the notes after the results.", "values": {"sites": {"Fe": {"Vzz_1e21_V_per_m2": 10.7, "asymmetry": 0.49}, "Pu": {"Vzz_1e21_V_per_m2": null}, "Cl1": {"Vzz_1e21_V_per_m2": 9.2, "asymmetry": 0.65, "Vzz_axis": "at 19° to its shortest bond (to Fe)", "isotope": "35Cl", "quadrupole_coupling_size_MHz": 18.2, "highest_NQR_line_MHz": 9.71}, "Cl2": {"Vzz_1e21_V_per_m2": 9.2, "asymmetry": 0.03, "Vzz_axis": "towards a neighbouring Fe", "isotope": "35Cl", "quadrupole_coupling_size_MHz": 18.2, "highest_NQR_line_MHz": 9.09}, "Cl3": {"Vzz_1e21_V_per_m2": -6.5, "asymmetry": 0.65, "Vzz_axis": "at 88° to its shortest bond (to Fe)", "isotope": "35Cl", "quadrupole_coupling_size_MHz": 12.8, "highest_NQR_line_MHz": 6.85}}}, "structure": {"cell": {"a": 12.88, "b": 7.372, "c": 6.24, "beta": 93.21}, "sites": [["Fe", "4i", 0.1866, 0, 0.6306], ["Pu", "2a", 0, 0, 0], ["Cl", "4i", 0.1729, 0, 0.2563], ["Cl", "4i", 0.3474, 0, 0.7555], ["Cl", "8j", 0.084, 0.2386, 0.7446]], "relaxed_in": "r²SCAN+U+rVV10 (U = 2.5 eV on Fe)", "starting_structure": "a calculated one from the Alexandria database"}, "ground_state": {"method": "r²SCAN+U+rVV10", "program": "dft", "energy_above_hull_meV_per_atom": 114, "magnetic_order": "antiferromagnetic"}, "notes_on_the_results": {"notes": ["In 10²¹ V/m², Vzz comes out as −17.8 (asymmetry 0.51) at Pu. That isn't given as a value, since the f shell may be partly filled, and this calculation can't be relied on for which of its orbitals are filled.", "By Löwdin's projections, Cl1's p orbital along the axis of Vzz holds 1.73 electrons, and the two across it 1.85 each on average; Cl2's p orbital along the axis of Vzz holds 1.76 electrons, and the two across it 1.91 each on average; Cl3's p orbital along the axis of Vzz holds 1.85 electrons, and the two across it 1.76 each on average. These counts move charge from anions to cations, so they compare only between sites with like neighbours, and to about 0.03 electron. In our tests an imbalance of under 0.2 electron followed the gradient poorly.", "The remaining notes are on the crystal's structure and ground state.", "The crystal's relaxation moved far from the starting structure.", "The ground state's moments on plutonium are the spins alone, without the orbital moments that spin–orbit coupling brings. The real moments on plutonium, and their order, may be quite different, or they may vanish.", "The electrons with a U may settle in several states, and this is the lowest that a search found in this cell."]}, "run_times": {"this_property": ["r²SCAN+U+rVV10 single point with electric field gradients (22 atoms, 72 k-points, spin-polarised): 39 s on 16 vCPUs (AMD EPYC).", "r²SCAN+U+rVV10 single point (22 atoms, 72 k-points, spin-polarised): 1.7 min on 16 vCPUs (Intel Xeon).", "Together these used 38 vCPU-minutes."]}}